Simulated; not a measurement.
{"formula": "MoAlSi", "space_group": "Fdd2", "property": "plasma frequency and Fermi velocity", "method": {"name": "r²SCAN", "program": "The DFT code and BoltzTraP2 26.3.1", "known_error": "In our tests on 28 metals, its plasma frequencies missed the measured ones by 13% in the median and were mostly too high, most of all in the magnets Fe and FeSn, at 1.7 and 2.6 times the measured."}, "notes": ["BoltzTraP2 interpolated the bands from 428 irreducible k-points. The sums over the Fermi surface are at 300 K, without spin–orbit coupling. The plasma frequency is Drude's, unscreened. All electrons are taken to have one mean free path λ, which isn't calculated. Correlations that make electrons heavier are left out."], "caution": "The crystal's structure or ground state is in some doubt; see the notes after the results.", "values": {"plasma_frequency_eV": 3.38, "rms_fermi_velocity_1e5_m_per_s": 3.43, "resistivity_times_mean_free_path_1e-16_ohm_m2": 15.5, "lowest_plasma_frequency_eV": 2.97, "highest_plasma_frequency_eV": 3.67, "resistivity_times_mean_free_path_along_best_axis_1e-16_ohm_m2": 13.4, "resistivity_times_mean_free_path_along_worst_axis_1e-16_ohm_m2": 19.1}, "structure": {"cell": {"a": 4.744, "b": 8.73, "c": 8.219}, "sites": [["Mo", "8a", 0, 0, 0], ["Al", "8a", 0, 0, 0.3395], ["Si", "8a", 0, 0, 0.6645]], "relaxed_in": "r²SCAN", "starting_structure": "a calculated one from the Alexandria database"}, "ground_state": {"method": "r²SCAN", "program": "dft", "energy_above_hull_meV_per_atom": 29, "magnetic_order": "none"}, "notes_on_the_results": {"notes": ["The plasma frequency is 3.67 eV along a, 3.45 along b and 2.97 along c, with a root mean square of 3.38. On their own k-mesh, these sums have 0.52 states per eV and atom at the Fermi level.", "The resistivity times λ is 13.4 × 10⁻¹⁶ Ω m² along a, 15.1 along b and 19.1 along c, with a harmonic mean of 15.5.", "The remaining notes are on the crystal's structure and ground state.", "Another structure of this formula, one from the Materials Project in space group P3_212, lies 12 meV per atom below the crystal."]}, "run_times": {"this_property": ["r²SCAN single point with band energies, 2 runs (6 atoms, 500 k-points): 11 s (bands at 160 k-points) and 14 s (bands at 320 k-points) on 4 vCPUs (AMD EPYC).", "r²SCAN single point with band energies (6 atoms, 500 k-points, bands at 428 k-points): 8 s on 16 vCPUs (Intel Xeon).", "BoltzTraP2, band interpolation and Boltzmann transport, 2 runs (6 atoms, 2 bands): 6 s (428 irreducible k-points) and 7 s (160 irreducible k-points) on 4 vCPUs (AMD EPYC).", "Together these used 4.7 vCPU-minutes."]}}